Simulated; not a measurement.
{"material": "amorphous Ta₀.₉Sn₀.₁O₂.₄₅ on 4H-SiC", "family": "amorphous insulators on GaN and silicon carbide", "design": {"channel": "4H-SiC", "host": "Ta", "guest": "Sn", "share": 0.1, "nitrogen": 0}, "what": "one cell of amorphous Ta₀.₉Sn₀.₁O₂.₄₅", "formula": "Sn3Ta26O71", "method": "Quenched from the melt with the learned potential PET-MAD, which also gave the vibrations, and relaxed with its cell in r²SCAN (our DFT code). The gap with vibrations is from one snapshot, so its difference from the gap at rest is noisy. A gap is at Γ. It passes over one filled level for every 20 anions, and up to as many empty ones that are spread over fewer than ten atoms. The optical permittivity is from r²SCAN in VASP.", "check_against_measurements": {"summary": "Barriers for holes were compared with 18 photoemission values from three groups, mostly of simple oxides on GaN. A change of insulator within one group's values was 0.63 eV off, against 1.03 eV for predicting no change, but among the metal oxides alone it was hardly better than predicting no change. Barriers for electrons failed the same check (1.6 eV off, no better than no change), and oxynitrides, the interface's own dipole and the other properties are unchecked.", "properties": {"barrier for holes": {"bar": "missed, with an error in a change of 0.63 eV, where 0.5 was allowed and predicting no change gives 1.03", "least_change_taken_as_resolved": "0.65 eV"}}, "failed": {"barrier for electrons": "an error in a change of 1.63 eV, against a bar of 0.50 and 1.60 for predicting no change"}}, "known_limit": "Against 12 measured cases on GaN and SiC, ten of this method's conduction edges were within about 0.8 eV, as often high as low. MgO's was about 3 eV too low, and that of an oxide of Al and Ti 1.5 eV too high. So a change in the barrier for electrons between insulators was no better than predicting none.", "caveats": ["By our own rule, a cell is partly crystallised if its cations' strongest Bragg peak is over half a perfect crystal's. Glassy ones have 0.15 to 0.4 of it, and some lie between.", "The hybrid's gaps of these glasses can miss those of real films by about 2 eV either way. Silica's is 9.9 eV against a measured 8.9 (Afanas'ev and Stesmans, 2000), and MgO's barriers on GaN are 2.3 eV for holes and 0.1 for electrons, against a measured 1.2 and 2.8 (Supardan and colleagues, 2019)."], "quench_ps": 13.8, "partly_crystallised": false, "density_g_cm3": 6.849, "optical_permittivity_zz": 3.873, "gap_ev": {"r2scan": 4.2, "hse06": 5.297, "dielectric_dependent_pbe0": 6.143, "dielectric_dependent_pbe0_with_vibrations": 5.752}, "cations": {"Sn": {"anions_around": 5.667, "median_bond_angstrom": 2.025}, "Ta": {"anions_around": 5.423, "median_bond_angstrom": 1.927}}, "largest_force_left_ev_angstrom": 0.017, "structure_from_learned_potential": {"lattice_angstrom": [[11.474, 0.0, 0.0], [0.0, 11.474, 0.0], [0.0, 0.0, 11.474]], "sites_fractional": [["O", 0.6068, 0.5387, 0.5412], ["Ta", 0.5046, 0.6386, 0.4576], ["Ta", 0.4874, 0.2362, 0.0376], ["O", 0.9629, 0.0939, 0.4168], ["Ta", 0.0866, 0.3144, 0.9393], ["O", 0.7354, 0.0652, 0.5416], ["O", 0.7401, 0.6787, 0.6689], ["Ta", 0.742, 0.9188, 0.2536], ["O", 0.8566, 0.5578, 0.0333], ["O", 0.3073, 0.614, 0.1515], ["Ta", 0.0556, 0.2112, 0.3517], ["O", 0.8498, 0.4746, 0.7128], ["O", 0.7748, 0.7529, 0.2034], ["O", 0.5652, 0.257, 0.1876], ["O", 0.4418, 0.243, 0.8725], ["Ta", 0.2581, 0.594, 0.5456], ["O", 0.0554, 0.8701, 0.8558], ["O", 0.6168, 0.7656, 0.4863], ["Ta", 0.9568, 0.4162, 0.2105], ["O", 0.4325, 0.7809, 0.8519], ["O", 0.8584, 0.892, 0.628], ["Ta", 0.6247, 0.1519, 0.4679], ["O", 0.3247, 0.9935, 0.9898], ["O", 0.805, 0.8824, 0.3979], ["O", 0.8318, 0.9568, 0.1125], ["O", 0.0992, 0.9696, 0.0871], ["O", 0.1012, 0.6952, 0.6077], ["O", 0.1198, 0.2898, 0.7722], ["O", 0.3277, 0.9505, 0.4744], ["Ta", 0.8053, 0.2888, 0.7535], ["O", 0.7594, 0.4043, 0.1628], ["O", 0.5516, 0.0882, 0.0183], ["O", 0.1049, 0.8908, 0.4765], ["O", 0.2821, 0.1146, 0.6594], ["O", 0.3848, 0.7065, 0.5608], ["O", 0.6764, 0.2851, 0.3955], ["Ta", 0.7248, 0.2417, 0.2265], ["O", 0.7641, 0.1797, 0.083], ["Ta", 0.9152, 0.6805, 0.1735], ["O", 0.9122, 0.3447, 0.8735], ["O", 0.7232, 0.0863, 0.2992], ["O", 0.9917, 0.3317, 0.0744], ["O", 0.1773, 0.6438, 0.4084], ["Ta", 0.4313, 0.1653, 0.7286], ["Ta", 0.1988, 0.5566, 0.0321], ["O", 0.1453, 0.169, 0.9811], ["O", 0.967, 0.6658, 0.7994], ["Ta", 0.2072, 0.9727, 0.5943], ["Ta", 0.2014, 0.2972, 0.6314], ["O", 0.5812, 0.6087, 0.0861], ["Ta", 0.9764, 0.9216, 0.9955], ["O", 0.5044, 0.0745, 0.39], ["O", 0.5366, 0.5974, 0.3025], ["Ta", 0.6758, 0.5257, 0.6913], ["O", 0.3757, 0.5162, 0.4652], ["O", 0.065, 0.4953, 0.9084], ["Ta", 0.6833, 0.4948, 0.04], ["O", 0.4567, 0.8125, 0.0855], ["O", 0.1404, 0.1438, 0.2376], ["O", 0.2141, 0.3926, 0.0152], ["O", 0.2598, 0.6163, 0.7274], ["O", 0.4115, 0.7692, 0.3258], ["Ta", 0.1186, 0.7392, 0.7786], ["Ta", 0.4524, 0.6837, 0.1792], ["O", 0.0668, 0.0415, 0.6388], ["O", 0.58, 0.3785, 0.9997], ["Sn", 0.481, 0.9249, 0.9417], ["O", 0.3425, 0.209, 0.1024], ["Ta", 0.9069, 0.5297, 0.8652], ["Ta", 0.0514, 0.7432, 0.4441], ["O", 0.1853, 0.6871, 0.9249], ["Sn", 0.9066, 0.0505, 0.5736], ["Ta", 0.4211, 0.9398, 0.3373], ["Ta", 0.2344, 0.0749, 0.0947], ["O", 0.898, 0.688, 0.4848], ["O", 0.9512, 0.7639, 0.0338], ["O", 0.1743, 0.4496, 0.5836], ["O", 0.7212, 0.1797, 0.8353], ["Ta", 0.7763, 0.7811, 0.5419], ["O", 0.3638, 0.5456, 0.9504], ["O", 0.3243, 0.9952, 0.2259], ["Ta", 0.3962, 0.6305, 0.8214], ["O", 0.8883, 0.5506, 0.2765], ["O", 0.4656, 0.0214, 0.7893], ["O", 0.5816, 0.9053, 0.2619], ["O", 0.0786, 0.3796, 0.3116], ["Sn", 0.7326, 0.0565, 0.965], ["O", 0.8917, 0.2114, 0.6449], ["O", 0.6719, 0.3578, 0.6833], ["O", 0.5377, 0.1835, 0.6056], ["O", 0.3532, 0.3196, 0.6711], ["O", 0.0683, 0.556, 0.1367], ["O", 0.0102, 0.7613, 0.2813], ["O", 0.1539, 0.2247, 0.4857], ["O", 0.2234, 0.8595, 0.705], ["O", 0.6532, 0.909, 0.9286], ["O", 0.8952, 0.0316, 0.907], ["O", 0.5271, 0.5579, 0.7602], ["O", 0.8971, 0.2723, 0.2844], ["O", 0.7227, 0.5228, 0.8756]]}, "structure_after_r2scan": {"lattice_angstrom": [[11.388, -0.094, 0.082], [-0.094, 11.774, 0.007], [0.082, 0.007, 11.207]], "sites_fractional": [["O", 0.6114, 0.5329, 0.5301], ["Ta", 0.511, 0.6341, 0.452], ["Ta", 0.482, 0.2326, 0.0466], ["O", 0.9544, 0.0969, 0.4246], ["Ta", 0.0942, 0.3152, 0.9442], ["O", 0.7277, 0.0626, 0.5503], ["O", 0.7486, 0.6669, 0.6687], ["Ta", 0.7405, 0.9269, 0.2607], ["O", 0.8476, 0.5638, 0.0304], ["O", 0.3232, 0.6127, 0.1403], ["Ta", 0.0498, 0.2092, 0.3548], ["O", 0.8575, 0.4689, 0.7103], ["O", 0.7676, 0.7547, 0.2161], ["O", 0.5727, 0.2444, 0.1891], ["O", 0.4422, 0.2349, 0.8755], ["Ta", 0.2463, 0.5939, 0.549], ["O", 0.0434, 0.868, 0.8472], ["O", 0.6137, 0.7634, 0.4971], ["Ta", 0.0016, 0.4322, 0.2226], ["O", 0.4401, 0.7895, 0.8391], ["O", 0.8463, 0.8913, 0.6425], ["Ta", 0.6261, 0.1454, 0.4611], ["O", 0.3233, 0.9959, 0.9875], ["O", 0.8053, 0.8879, 0.4061], ["O", 0.823, 0.9563, 0.1118], ["O", 0.0926, 0.9669, 0.0802], ["O", 0.0991, 0.6961, 0.6021], ["O", 0.125, 0.2918, 0.7723], ["O", 0.3294, 0.9432, 0.4834], ["Ta", 0.8064, 0.2919, 0.7574], ["O", 0.7322, 0.408, 0.1616], ["O", 0.5513, 0.0881, 0.0222], ["O", 0.1049, 0.8928, 0.473], ["O", 0.2755, 0.1157, 0.6645], ["O", 0.3981, 0.6798, 0.5986], ["O", 0.6827, 0.2809, 0.3988], ["Ta", 0.7362, 0.2541, 0.2272], ["O", 0.7803, 0.1823, 0.0874], ["Ta", 0.8979, 0.6797, 0.1714], ["O", 0.9204, 0.3431, 0.8778], ["O", 0.7232, 0.0879, 0.3024], ["O", 0.0026, 0.3402, 0.0858], ["O", 0.1757, 0.6479, 0.404], ["Ta", 0.4295, 0.163, 0.7271], ["Ta", 0.2168, 0.5585, 0.0143], ["O", 0.1451, 0.1712, 0.9862], ["O", 0.9632, 0.6574, 0.8019], ["Ta", 0.2022, 0.9733, 0.5995], ["Ta", 0.2061, 0.2961, 0.6285], ["O", 0.5806, 0.6209, 0.0685], ["Ta", 0.9676, 0.9204, 0.9887], ["O", 0.4987, 0.07, 0.3865], ["O", 0.5542, 0.6085, 0.2941], ["Ta", 0.6826, 0.5163, 0.6835], ["O", 0.3696, 0.5377, 0.4479], ["O", 0.0709, 0.4938, 0.9096], ["Ta", 0.6658, 0.4918, 0.0366], ["O", 0.4572, 0.8207, 0.0815], ["O", 0.131, 0.1378, 0.2383], ["O", 0.2286, 0.3937, 0.0034], ["O", 0.2422, 0.6194, 0.7311], ["O", 0.4131, 0.7658, 0.332], ["Ta", 0.1109, 0.7368, 0.779], ["Ta", 0.4603, 0.6929, 0.1737], ["O", 0.0572, 0.0295, 0.6471], ["O", 0.5436, 0.3887, 0.0176], ["Sn", 0.4824, 0.931, 0.9366], ["O", 0.3383, 0.2013, 0.1162], ["Ta", 0.9102, 0.5203, 0.8701], ["Ta", 0.0518, 0.7492, 0.4341], ["O", 0.1692, 0.6934, 0.9321], ["Sn", 0.8975, 0.0466, 0.5844], ["Ta", 0.4167, 0.9356, 0.3389], ["Ta", 0.2287, 0.0696, 0.0965], ["O", 0.8978, 0.6968, 0.4811], ["O", 0.9353, 0.7682, 0.0341], ["O", 0.1792, 0.448, 0.5778], ["O", 0.7156, 0.1922, 0.8472], ["Ta", 0.7745, 0.7811, 0.5488], ["O", 0.3585, 0.5664, 0.9161], ["O", 0.3132, 0.9859, 0.2295], ["Ta", 0.4076, 0.6506, 0.7809], ["O", 0.8934, 0.5431, 0.2722], ["O", 0.4653, 0.021, 0.781], ["O", 0.5802, 0.9032, 0.2652], ["O", 0.1037, 0.375, 0.3321], ["Sn", 0.7308, 0.0631, 0.9697], ["O", 0.892, 0.2044, 0.6557], ["O", 0.6795, 0.3532, 0.6692], ["O", 0.5357, 0.1818, 0.6], ["O", 0.3593, 0.3167, 0.6638], ["O", 0.0908, 0.5514, 0.1414], ["O", 0.0085, 0.758, 0.2699], ["O", 0.1521, 0.2153, 0.4907], ["O", 0.2214, 0.8585, 0.7055], ["O", 0.6553, 0.9192, 0.9198], ["O", 0.8921, 0.0341, 0.9033], ["O", 0.5422, 0.5618, 0.7607], ["O", 0.9063, 0.2871, 0.2884], ["O", 0.7233, 0.4839, 0.8729]]}, "run_times": ["r²SCAN and HSE06 on the channel's crystal in our DFT code (8 atoms): 8 s on 16 vCPUs (Intel Xeon).", "melt, quench and vibrations of the glass with PET-MAD, 6 runs (100 atoms): 911 to 2,819 s each on 4 vCPUs (AMD EPYC, Intel Xeon).", "r²SCAN relaxation of the glass in our DFT code, 6 runs (100 atoms): 251 to 577 s each on 16 vCPUs (Intel Xeon).", "levels of the glass in our DFT code, once with HSE06 and twice with dielectric-dependent PBE0, 6 runs (100 atoms): 369 to 763 s each on 16 vCPUs (Intel Xeon).", "melt and quench of the insulator on the channel with PET-MAD, 10 runs (273 atoms): 1,019 to 1,316 s each on 16 vCPUs (AMD EPYC).", "r²SCAN relaxation of the stack in our DFT code, 10 runs (369 atoms): 295 to 936 s each on 16 vCPUs (Intel Xeon)."]}